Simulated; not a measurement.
{"formula": "Ba3TeO6", "space_group": "R-3", "property": "phonon spectrum", "method": {"name": "harmonic phonons by finite displacements in r²SCAN", "program": "Our DFT code for the forces and phonopy 4.13 for the interpolation, with our own scripts for the force constants and sums", "known_error": "In our tests of r²SCAN, 11 of 136 crystals with a measured structure had an imaginary mode, and in 7 crystals whose lowest mode was at 20i to 73i cm⁻¹, VASP's lay within 9 cm⁻¹ of it."}, "notes": ["The LO–TO splitting is from Born charges and ε∞ found by perturbation theory in our DFT code with r²SCAN.", "The zone's boundary is listed only where a wave doubles the cell.", "A negative frequency is an imaginary one.", "Wavevectors q are in the reciprocal axes of the conventional cell.", "The values leave out spin–orbit coupling.", "The remaining notes are on the crystal's structure and ground state.", "The gap in r²SCAN is typically 20 to 30% too narrow, by our tests."], "caution": "Some of these results are doubtful; see the notes after them.", "values": {"has_imaginary_modes": null, "highest_frequency_cm-1": 698, "optical_frequencies_at_gamma_cm-1": [64, 64, 88, 95, 112, 112, 122, 122, 130, 149, 149, 193, 246, 246, 295, 363, 374, 374, 377, 396, 396, 567, 567, 597, 599, 599, 698], "frequencies_at_zone_boundary_cm-1": {"q = (1/2, 0, 1/2)": [-8, 41, 67, 67, 73, 83, 92, 107, 113, 129, 133, 144, 153, 161, 175, 253, 267, 287, 368, 372, 380, 390, 422, 445, 550, 562, 607, 611, 682, 694], "q = (0, 0, 3/2)": [42, 42, 64, 83, 87, 87, 108, 108, 131, 138, 138, 144, 144, 154, 178, 262, 262, 306, 382, 382, 389, 389, 411, 419, 555, 555, 606, 606, 689, 692], "q = (0, 1/2, 1)": [55, 56, 61, 64, 69, 92, 95, 96, 107, 110, 116, 147, 159, 164, 185, 258, 266, 284, 370, 376, 388, 389, 423, 443, 571, 596, 600, 610, 643, 695]}, "dispersion_cm-1": {"(ζ, 0, 0)": {"ζ = 0": [0, 0, 0, 64, 64, 88, 95, 112, 120, 122, 122, 130, 149, 193, 205, 246, 246, 295, 363, 374, 377, 396, 396, 446, 567, 567, 597, 599, 682, 698], "ζ = 1/8*": [-6, 18, 35, 65, 68, 88, 97, 109, 110, 122, 122, 132, 151, 191, 201, 248, 249, 293, 363, 375, 377, 395, 400, 446, 564, 566, 598, 601, 682, 698], "ζ = 3/4*": [41, 55, 61, 72, 75, 83, 96, 113, 115, 126, 131, 146, 150, 167, 178, 257, 266, 294, 368, 378, 383, 393, 416, 435, 558, 570, 596, 612, 677, 694], "ζ = 3/2": [55, 56, 61, 64, 69, 92, 95, 96, 107, 110, 116, 147, 159, 164, 185, 258, 266, 284, 370, 376, 388, 389, 423, 443, 571, 596, 600, 610, 643, 695]}, "(ζ, ζ, 0)": {"ζ = 0": [0, 0, 0, 64, 64, 88, 95, 112, 120, 122, 122, 130, 149, 193, 205, 246, 246, 295, 363, 374, 377, 396, 396, 446, 567, 567, 597, 599, 682, 698], "ζ = 1/8": [15, 34, 53, 66, 73, 87, 96, 101, 108, 117, 124, 131, 152, 188, 195, 251, 252, 290, 365, 375, 376, 394, 406, 446, 558, 569, 599, 604, 681, 697], "ζ = 1/3*": [29, 52, 54, 68, 73, 87, 97, 105, 111, 115, 136, 142, 155, 161, 178, 258, 267, 285, 369, 372, 381, 391, 433, 436, 557, 585, 603, 606, 664, 695], "ζ = 1/2": [55, 56, 61, 64, 69, 92, 95, 96, 107, 110, 116, 147, 159, 164, 185, 258, 266, 284, 370, 376, 388, 389, 423, 443, 571, 596, 600, 610, 643, 695]}, "(0, 0, ζ)": {"ζ = 0": [0, 0, 0, 64, 64, 88, 112, 112, 112, 122, 122, 149, 149, 193, 193, 246, 246, 295, 374, 374, 377, 396, 396, 429, 567, 567, 599, 599, 679, 698], "ζ = 3/4*": [28, 28, 73, 77, 77, 81, 103, 115, 115, 123, 123, 149, 149, 172, 192, 255, 255, 300, 376, 376, 391, 394, 394, 427, 560, 560, 604, 604, 682, 697], "ζ = 3/2": [42, 42, 64, 83, 87, 87, 108, 108, 131, 138, 138, 144, 144, 154, 178, 262, 262, 306, 382, 382, 389, 389, 411, 419, 555, 555, 606, 606, 689, 692]}}, "density_of_states": {"bin_width_cm-1": 40, "percent_of_modes": [3, 13, 16, 11, 6, 0, 7, 3, 0, 13, 5, 2, 0, 2, 6, 5, 3, 4], "percent_imaginary": 0.1}, "mean_frequency_cm-1": null, "zero_point_energy_meV_per_atom": null, "vibrational_entropy_J_per_K_mol_atoms": null, "isochoric_heat_capacity_J_per_K_mol_atoms": null}, "structure": {"cell": {"a": 6.321, "c": 14.812}, "sites": [["Ba", "3a", 0, 0, 0], ["Ba", "6c", 0, 0, 0.2564], ["Te", "3b", 0, 0, 0.5], ["O", "18f", 0.0573, 0.454, 0.2425]], "relaxed_in": "r²SCAN", "starting_structure": "a calculated one, made by putting other elements into a structure from the Materials Project or the Crystallography Open Database and relaxing it with the learned potential PET-OMat"}, "ground_state": {"method": "r²SCAN", "program": "our DFT code", "energy_above_hull_meV_per_atom": 17, "magnetic_order": "none"}, "notes_on_the_results": {"notes": ["The force constants are from frozen waves at 4 distinct wavevectors, on a superlattice that is at least 12 Å across. One more wave was calculated, where the interpolation was imaginary.", "It isn't settled whether any mode is imaginary. The lowest calculated mode is 8i cm⁻¹ at q = (1/2, 0, 1/2). That mode's stiffness is within the calculation's noise of zero. It has 69% of its kinetic energy on Ba and 31% on O, and moves the atoms mostly perpendicular to c. O moves furthest.", "The optical frequencies at Γ are without the shift of the longitudinal modes, which takes none above the highest.", "The sums over the modes don't count as values, since they need every mode to be real, which is in doubt. With every imaginary mode taken as a real one of the same size, the sums over the zone give a mean frequency of 282 cm⁻¹, a zero-point energy of 52.5 meV per atom, and at 298 K an entropy of 28.0 and a heat capacity of 20.5 J/(K·mol of atoms). The lowest gap in the spectrum runs from 205 to 246 cm⁻¹.", "The dispersion's lines are in the reciprocal axes of the conventional cell, and run from Γ up to the wave that doubles the primitive cell. A point with * is interpolated, which is least sure for the lowest branches, and can make a real mode imaginary. At ζ = 0 the longitudinal modes have their shift for that direction. A mode with * that lies below the lowest calculated one may be the interpolation's own error. Here the interpolation may well make the lowest modes too soft.", "The remaining notes are on the crystal's structure and ground state.", "The crystal lies 17 meV per atom above another structure of this formula, one built by analogy with a form of Sr₃TeO₆, in space group P-1."]}, "run_times": {"this_property": ["Our DFT code, r²SCAN single point, 52 runs: from 5 s (10 atoms, 4×4×4 k-mesh) to 35 s (20 atoms, 32 k-points) on 4 vCPUs, summing to 19 min.", "Our DFT code, r²SCAN single point, 15 runs (80 atoms, 12 k-points): 22 to 45 s each on 16 vCPUs, summing to 7.5 min.", "Our DFT code, r²SCAN DFPT permittivity and Born charges with their ground state (10 atoms, 4×4×4 k-mesh, further k-points of its own for the field's response): 9 s on 16 vCPUs (AMD EPYC).", "phonopy, phonon spectrum and thermal properties from given force constants (10 atoms): 2 s on 4 vCPUs (Intel Xeon).", "phonopy, phonon density of states from given force constants (10 atoms): 3 s on 4 vCPUs (Intel Xeon).", "phonopy, phonon dispersion from given force constants (10 atoms): 1 s on 4 vCPUs (Intel Xeon).", "Together these used 3.3 vCPU-hours."]}}